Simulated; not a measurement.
{"formula": "VNiPd6", "space_group": "P4/mmm", "property": "orbital make-up of the electronic states", "method": {"name": "r²SCAN, with Löwdin's projections of the states", "program": "our DFT code", "known_error": "In our tests on 61 crystals, our DFT code and VASP agreed within 0.05 eV on a centre and 1 point on a share nine times in ten, but another choice of orbitals often changes a share by 10 to 60% of itself, and typically moves a centre by 0.1 eV, or by 0.3 for an early metal's d and 0.7 for a metal's p."}, "notes": ["Our DFT code projects the states on free atoms' orbitals, made orthogonal by Löwdin's method, and our own script averages over energy, so counts and shares are approximate.", "A shell's centre is the mean energy of the middle 80% of its filled states, over all its element's atoms, and its marks are the means around their 10% and 90% points. Its count includes its share of the bonds, so a formally empty shell has one too.", "Energies are from the Fermi level, and states are counted down to −12 eV, or −17 for V 3d. A shell may have gaps between its marks, so its centre is a mean and needn't be a level. Weight in a distant band can pull a mark far out, and the centre too.", "Densities of states are of both spins, and are converged to about 5%, except beside narrow peaks and in dips. Those at the Fermi level are averaged over about 0.1 eV, so beside a steep edge they take in its tail.", "The rest of the states lies in shells that aren't named, such as most elements' outer s, or in no orbital, as between the atoms. Most metals' empty p shells aren't projected on, so their neighbours' counts and shares take in part of that weight.", "The remaining notes are on the crystal's structure and ground state.", "r²SCAN can give a metal moments that are too large, or that the real one lacks, and can choose the wrong order."], "values": {"filled_shells": {"V 3d": {"electrons_per_atom": 3.6, "centre_eV": -2.08, "lower_mark_eV": -4.7, "upper_mark_eV": -0.3}, "Ni 3d": {"electrons_per_atom": 8.6, "centre_eV": -2.41, "lower_mark_eV": -4.3, "upper_mark_eV": -0.8}, "Pd 4d": {"electrons_per_atom": 9.3, "centre_eV": -2.96, "lower_mark_eV": -4.9, "upper_mark_eV": -0.9}}, "states_at_the_fermi_level_per_eV_per_atom": 0.91, "mean_states_per_eV_per_atom_in_ranges_from_the_fermi_level": {"−1.5 to 0 eV": 1.34, "−0.3 to 0 eV": 1.08, "0 to 0.3 eV": 0.79, "0 to 1.5 eV": 0.67}, "shares_at_the_fermi_level_percent": {"Pd 4d": 60, "Ni 3d": 18, "V 3d": 14, "the rest": 8}, "states_at_the_fermi_level_per_eV_per_atom_of_its_element": {"V 3d": 1.0, "Ni 3d": 1.32, "Pd 4d": 0.73}}, "structure": {"cell": {"a": 5.455, "c": 3.848}, "sites": [["V", "1a", 0, 0, 0], ["Ni", "1c", 0.5, 0.5, 0], ["Pd", "2f", 0, 0.5, 0], ["Pd", "4k", 0.2478, 0.2478, 0.5]], "relaxed_in": "r²SCAN", "starting_structure": "a calculated one from the Alexandria database"}, "ground_state": {"method": "r²SCAN", "program": "our DFT code", "energy_above_hull_meV_per_atom": 29, "magnetic_order": "antiferromagnetic"}, "notes_on_the_results": {"notes": ["Within 1.5 eV of the Fermi level the density of states, per eV and atom and averaged over about 0.1 eV, is highest (1.76) at the lower end of that range. Within 1.5 eV of the Fermi level it is lowest (0.47) at +0.95 eV."]}, "run_times": {"this_property": ["Our DFT code, r²SCAN single point with density of states (16 atoms, 245 k-points, 1,296-point k-mesh for the density of states, spin-polarised): 47 s on 16 vCPUs (AMD EPYC)."]}}